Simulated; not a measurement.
{"formula": "Tl2MgTe2", "space_group": "Ibam", "property": "refractive index and optical absorption", "method": {"name": "r²SCAN+rVV10 by independent particles, moved to HSE06's gap, without excitons, local fields, phonons or spin–orbit coupling", "program": "dft", "known_error": "In our tests on 54 crystals with direct gaps over 1.2 eV, it missed the refractive index measured below the gap by 3% on average, while Abbe numbers were about a quarter too high, and absorption near the edge was often only half the measured."}, "notes": ["If p, d or f levels of Tl and Te form a band edge, spin–orbit coupling mixes them, which can brighten a weak or forbidden transition, though not one that parity forbids, and can shrink the spread between polarisations.", "The onsets share the error of HSE06's gap. In our tests on 56 compounds of Tl, Pb or Bi, HSE06 without spin–orbit coupling missed the measured gap by 0.5 eV on average, and was usually too wide.", "Coordinates of k are in the reciprocal axes of the conventional cell.", "The remaining notes are on the crystal's structure and ground state.", "The gap in r²SCAN+rVV10 is typically 20 to 30% too narrow, by our tests.", "With spin–orbit coupling a gap in r²SCAN+rVV10 is usually too narrow, so it needn't be nearer the real one than the gap without."], "caution": "Some of these results are doubtful; see the notes after them.", "structure": {"cell": {"a": 7.181, "b": 13.88, "c": 6.901}, "sites": [["Tl", "8j", 0.1719, 0.3565, 0], ["Mg", "4a", 0, 0, 0.25], ["Te", "8j", 0.2117, 0.1156, 0]], "relaxed_in": "r²SCAN+rVV10", "starting_structure": "a calculated one from the Alexandria database"}, "values": {"refractive_index_at_long_wavelengths": 3.1, "electronic_permittivity": 9.61, "refractive_index_at_589_nm": 3.9, "refractive_index_at_589_nm_by_polarisation": {"along a": 3.97, "along b": 4.08, "along c": 3.66}, "birefringence_at_long_wavelengths": 0.211, "birefringence_at_589_nm": 0.424, "abbe_number": null, "onset_of_direct_absorption_at_1_per_μm_eV": 1.83, "onset_above_band_gap_eV": 0.09, "onset_of_direct_absorption_at_10_per_μm_eV": 2.25, "direct_absorption_at_589_nm_per_μm": 7.5, "efficiency_of_an_ideal_solar_cell_0.5_μm_thick_by_direct_absorption_percent": 24.8}, "ground_state": {"method": "r²SCAN+rVV10", "program": "dft", "energy_above_hull_meV_per_atom": 49, "magnetic_order": "none"}, "notes_on_the_results": {"notes": ["Every transition is moved up by 0.20 eV, which makes the least direct gap 1.81 eV, as in HSE06. The band gap in HSE06 is 1.74 eV, and without phonons nothing is absorbed between the two.", "The transition across r²SCAN+rVV10's least direct gap, at a point near k = (0.49, 0.06, 0), is weak: its Kane energy 2|p|²/m is 0.52 eV, as a mean over polarisations (0.16 along a, 1.4 along b and 0.00 along c). The first transition at that point whose mean Kane energy is 1 eV or more lies 0.95 eV higher.", "Some polarisation reaches 1 per μm at 1.81 eV, and at 2.06 eV all of them do, a spread of 0.25 eV. By axis, it is first reached at 1.83 eV along a, 1.81 eV along b and 2.06 eV along c.", "Up to 9 eV, the mean ε₂, smoothed by 0.1 eV, has a peak of 19 at 3.4 eV.", "Light of 589 nm lies above the direct gap, so the index there is the real part of a complex one, which we haven't tested and which can change fast with the wavelength. The mean index rises by 0.4538 from 656 to 486 nm, for an Abbe number of 6.4, which doesn't count, since the crystal absorbs at or near those wavelengths.", "Sunlight (AM1.5G) offers 21.2 mA/cm² above the band gap of 1.74 eV, of which a film 500 nm thick on a mirror, with no reflection at its front, absorbs 18.7 by direct transitions. With only the radiative loss of a perfect absorber with that gap, a film's efficiency would be 24.8%.", "Spin–orbit coupling, which is left out, narrows the least direct gap by 0.31 eV, and may move the onsets by as much. The absorption at 589 nm could then be much stronger. A solar cell's efficiency could be far from this one."]}, "run_times": {"this_property": ["HSE06 single point with band energies (10 atoms, 32 k-points, bands at 8 k-points): 15 s on 16 vCPUs (AMD EPYC).", "r²SCAN+rVV10 single point with independent-particle optics (10 atoms, 48 k-points, 128 bands, k·p interpolation between the k-points): 94 s on 4 vCPUs (Intel Xeon).", "r²SCAN+rVV10 single point with independent-particle optics (10 atoms, 48 k-points, 1 k-point for the optics, 21 empty bands): 42 s on 4 vCPUs (Intel Xeon).", "Together these used 13 vCPU-minutes."]}}